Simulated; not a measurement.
{"formula": "CrTiAsO6", "space_group": "P-31c", "property": "lattice thermal conductivity", "of": {"temperature_K": 300}, "method": {"name": "the phonons' Boltzmann equation with three-phonon, four-phonon and isotope scattering but none by spins, and wave-like tunnelling between branches, on forces from r²SCAN+U", "program": "The DFT code, phono3py 4.13 and FourPhonon 1.3, with our own scripts for the force constants", "known_error": "In our test of r²SCAN near 300 K on 44 crystals that are bonded in three dimensions, it lay typically 13% above single crystals' measured values and 50% above polycrystals', and one in ten was off by a factor of 2. None of those was a metal or a magnet, or held hydrogen."}, "notes": ["The conductivity is a mean over directions, for the perfect lattice as it is at 0 K, whether or not that survives to this temperature.", "The force constants were fitted to the forces in 40 randomly displaced supercells, with Born charges found by perturbation theory with PBEsol+U, on the crystal as relaxed in that, with a U of 2.8 eV on Cr.", "The strongest bonds set the cubic forces' share, which says little of a loosely held atom.", "The carriers' medians are weighted by the heat that each mode carries, and that of the free path needn't be the product of the other two. These medians follow whichever modes still carry the heat, so more scattering can raise them.", "Branches are counted from the lowest at each wavevector.", "The phonons' mesh has 405 wavevectors, and a listed mode's share of the heat is that of all its equivalent wavevectors together. The modes nearest Γ also stand for the longer waves that the mesh misses, so their shares, and those of the lowest frequencies, depend on the mesh.", "Tunnelling between branches is in the conductivity, and is left out of the shares of the heat and of the medians.", "The crystal is taken as perfectly ordered, and any mixing of its elements on one kind of site, as in a solid solution, would usually lower the conductivity, and greatly if their masses differ widely.", "The heat capacity and the diffusivity too are the vibrations' alone.", "Wavevectors q are in the reciprocal axes of the conventional cell.", "The remaining notes are on the crystal's structure and ground state.", "In our tests on oxides, the gap in r²SCAN with a U missed measured ones by 0.5 eV on average, and was about as often too wide as too narrow.", "r²SCAN+U can choose the wrong magnetic order, or give one to a crystal that really has none."], "structure": {"cell": {"a": 4.88, "c": 8.569}, "sites": [["Cr", "2b", 0, 0, 0], ["Ti", "2c", "1/3", "2/3", 0.25], ["As", "2d", "2/3", "1/3", 0.25], ["O", "12i", 0.0183, 0.3558, 0.6316]], "relaxed_in": "r²SCAN+U (U = 1 eV on Cr and 1.4 eV on Ti)", "starting_structure": "a calculated one from the Alexandria database"}, "values": {"conductivity_W_per_m_K": 15, "conductivity_by_axis_W_per_m_K": {"a": 15, "b": 15, "c": 14}, "isotopically_pure_conductivity_W_per_m_K": 15, "conductivity_in_100_nm_grains_W_per_m_K": 8.3, "conductivity_by_axis_within_one_100_nm_grain_W_per_m_K": {"a": 8.6, "b": 8.6, "c": 7.7}, "frequency_below_which_heat_is_carried_in_100_nm_grains_cm-1": {"50%": 120, "90%": 283}, "percent_of_heat_by_the_lowest_three_branches_in_100_nm_grains": 56, "lattice_thermal_diffusivity_mm2_per_s": 5.0, "isochoric_heat_capacity_MJ_per_m3_K": 2.95, "heat_carriers": {"median_free_path_nm": 72, "median_speed_km_per_s": 4.4, "median_lifetime_ps": 12, "percent_of_heat_capacity_that_carries_half_the_heat": 0.67}, "frequency_below_which_heat_is_carried_cm-1": {"50%": 91, "90%": 224}, "percent_of_heat_by_frequency_cm-1": {"0 to 50": 11, "50 to 100": 47, "100 to 150": 19, "150 to 200": 9, "200 to 250": 6, "250 to 300": 3, "over 300": 5}, "percent_of_heat_by_branch": {"1": 33, "2": 17, "3": 23, "4": 2, "5": 3, "6": 1, "7 to 54": 21}, "modes_that_carry_the_most_heat": [{"branch": 1, "at": "q = (1/9, 0, 1/5)", "equivalent_wavevectors": 12, "frequency_cm-1": 53, "speed_km_per_s": 4.4, "lifetime_ps": 67, "percent_of_heat": 9.8}, {"branch": 3, "at": "q = (1/9, 0, 0)", "equivalent_wavevectors": 6, "frequency_cm-1": 78, "speed_km_per_s": 8.7, "lifetime_ps": 26, "percent_of_heat": 8.8}, {"branch": 1, "at": "q = (1/9, 0, 0)", "equivalent_wavevectors": 6, "frequency_cm-1": 40, "speed_km_per_s": 4.5, "lifetime_ps": 67, "percent_of_heat": 6.2}, {"branch": 3, "at": "q = (1/9, 0, 1/5)", "equivalent_wavevectors": 12, "frequency_cm-1": 98, "speed_km_per_s": 8.0, "lifetime_ps": 11, "percent_of_heat": 5.3}, {"branch": 2, "at": "q = (1/9, 0, 1/5)", "equivalent_wavevectors": 12, "frequency_cm-1": 57, "speed_km_per_s": 4.7, "lifetime_ps": 22, "percent_of_heat": 3.6}, {"branch": 3, "at": "q = (0, 0, 1/5)", "equivalent_wavevectors": 2, "frequency_cm-1": 57, "speed_km_per_s": 7.2, "lifetime_ps": 47, "percent_of_heat": 3.5}, {"branch": 1, "at": "q = (1/9, 0, 2/5)", "equivalent_wavevectors": 12, "frequency_cm-1": 80, "speed_km_per_s": 4.2, "lifetime_ps": 27, "percent_of_heat": 2.8}, {"branch": 2, "at": "q = (1/9, 0, 0)", "equivalent_wavevectors": 6, "frequency_cm-1": 45, "speed_km_per_s": 5.0, "lifetime_ps": 22, "percent_of_heat": 2.5}], "heat_capacity_weighted_anharmonic_linewidth_percent_of_frequency": 1.6, "cubic_forces_at_classical_thermal_displacements_percent_of_harmonic": 12, "four_phonon_percent_of_heat_carrying_phonons_scattering": 3, "tunnelling_percent_of_conductivity": 3}, "ground_state": {"method": "r²SCAN+U", "program": "dft", "energy_above_hull_meV_per_atom": 84, "magnetic_order": "antiferromagnetic"}, "notes_on_the_results": {"notes": ["The forces are those of the antiferromagnetic state that was calculated, at 0 K. Its spins then have less symmetry than the crystal, so the fit averages the force constants over their domains, and misses the harmonic forces by 1.0%. Heat that the spins carry is left out, and so is their scattering of phonons. That scattering would lower the lattice's part, above all where the spins are disordered. In our test at 300 K, MnF₂, MnO and MnTe, and NiO and Fe₂O₃ with a U, came out at 0.7 to 1.4 times their measured conductivities, but Cr₂O₃ at 3.4 times.", "The conductivity would be 3% higher without four-phonon scattering, and unchanged in the relaxation-time approximation.", "Our own correction for the longest sound waves, which phono3py's mesh samples poorly, gives 17% of the conductivity.", "The grains' walls are taken to scatter every phonon. The conductivity in grains includes 0.46 W/(m K) of tunnelling, which was calculated again with the walls' scattering added to the modes' widths. The values by axis within one grain include tunnelling.", "Tunnelling isn't calculated again for the mean values without four-phonon scattering and with one isotope of each element, but is held at 0.46 W/(m K).", "By the fitted force constants, the lowest optical mode at Γ is 127 cm⁻¹, moving the atoms mostly along c, with 49% of its kinetic energy on Ti and 47% on As; and the lowest mode of the waves that double the cell, at A, is 95 cm⁻¹, moving the atoms mostly perpendicular to c, with 33% of its kinetic energy on O, 30% on As, 20% on Ti and 17% on Cr. A mode can be low because its atoms are heavy, so these shares needn't show which atom is held most loosely.", "A separate calculation of its harmonic spectrum, by frozen waves, found no imaginary mode at its own wavevectors."]}, "run_times": {"this_property": ["Drawing of randomly displaced supercells: 4 s on 4 vCPUs (AMD EPYC).", "r²SCAN+U single point, 44 runs (spin-polarised): from 14 s (108 atoms, 3 k-points) to 2.2 min (180 atoms, 4 k-points) on 16 vCPUs, summing to 36 min.", "PBEsol+U single point (36 atoms, 24 k-points, spin-polarised): 17 s on 4 vCPUs (AMD EPYC).", "PBEsol+U single point (36 atoms, 108 k-points, spin-polarised): 39 s on 16 vCPUs (Intel Xeon).", "PBEsol+U relaxation (36 atoms, 24 k-points, spin-polarised, 5 steps): 18 s on 16 vCPUs (Intel Xeon).", "PBEsol+U single point with band energies, 3 runs (36 atoms, 108 k-points, spin-polarised): from 31 s (bands at 66 k-points) to 47 s (bands at 74 k-points) on 16 vCPUs, summing to 2.1 min.", "PBEsol+U DFPT permittivity and Born charges with their ground state (36 atoms, 54 k-points, further k-points of its own for the field's response, spin-polarised): 4.6 min on 16 vCPUs (Intel Xeon).", "phono3py and FourPhonon, phonon Boltzmann transport with three-phonon scattering and randomly sampled four-phonon processes, after a fit of force constants to given forces (18 atoms, 405 three-phonon q-points): 3.3 min on 16 vCPUs (Intel Xeon).", "Together these used 13 vCPU-hours."]}}